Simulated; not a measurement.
{"formula": "InNb3O9", "space_group": "P2_1", "property": "lattice thermal conductivity", "of": {"temperature_K": 300}, "method": {"name": "harmonic phonons by finite displacements in r²SCAN", "program": "Our DFT code for the forces and phonopy 4.13 for the interpolation, with our own scripts for the force constants and sums", "known_error": "In our tests of r²SCAN, 11 of 136 crystals with a measured structure had an imaginary mode, and in 7 crystals whose lowest mode was at 20i to 73i cm⁻¹, VASP's lay within 9 cm⁻¹ of it."}, "notes": ["Wavevectors q are in the reciprocal axes of the conventional cell.", "The remaining notes are on the crystal's structure and ground state.", "In a wide-gap oxide of Ti, V, Nb, Ta, Mo or W, the gap in r²SCAN is typically 0 to 15% below the measured edge of absorption, by our tests."], "values": {"conductivity_W_per_m_K": null}, "structure": {"cell": {"a": 5.095, "b": 7.496, "c": 8.265, "beta": 91.67}, "sites": [["In", "2a", 0.0255, 0, 0.4447], ["Nb", "2a", 0.0096, 0.1989, 0], ["Nb", "2a", 0.4703, 0.7595, 0.6941], ["Nb", "2a", 0.482, 0.243, 0.7011], ["O", "2a", 0.1183, 0.9743, 0.9759], ["O", "2a", 0.1535, 0.6569, 0.7815], ["O", "2a", 0.1513, 0.2956, 0.7919], ["O", "2a", 0.248, 0.2903, 0.4734], ["O", "2a", 0.2661, 0.6808, 0.4715], ["O", "2a", 0.3224, 0.2919, 0.1246], ["O", "2a", 0.3306, 0.6679, 0.1184], ["O", "2a", 0.3201, 0.988, 0.6512], ["O", "2a", 0.3877, 0.9856, 0.3156]], "relaxed_in": "r²SCAN", "starting_structure": "a calculated one from the Alexandria database"}, "ground_state": {"method": "r²SCAN", "program": "our DFT code", "energy_above_hull_meV_per_atom": 58, "magnetic_order": "none"}, "notes_on_the_results": {"notes": ["No conductivity was calculated, since the Boltzmann equation needs every phonon to be real.", "There are imaginary modes at 1 of the 8 wavevectors that were calculated. The lowest calculated mode is 16i cm⁻¹ at q = (1/2, 0, 1/2). It has 47% of its kinetic energy on In, 37% on Nb and 16% on O. So the crystal would probably distort at 0 K, unless zero-point motion prevents it. Heat can make such a structure stable, which harmonic phonons can't show."]}, "run_times": {"this_property": ["Our DFT code, r²SCAN single point (26 atoms, 64 k-points): 76 s on 4 vCPUs (Intel Xeon).", "Our DFT code, r²SCAN single point, 351 runs: from 8 s (26 atoms, 64 k-points) to 82 s (52 atoms, 32 k-points) on 16 vCPUs, summing to 3.2 h.", "Our DFT code, r²SCAN DFPT permittivity and Born charges with their ground state (26 atoms, 36 k-points, further k-points of its own for the field's response): 27 s on 16 vCPUs (AMD EPYC).", "phonopy, phonon spectrum and thermal properties from given force constants (26 atoms): 21 s on 4 vCPUs (Intel Xeon).", "phonopy, phonon density of states from given force constants (26 atoms): 6 s on 4 vCPUs (Intel Xeon).", "Together these used 51 vCPU-hours."]}}